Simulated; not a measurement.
{"formula": "FrAs4O6At", "space_group": "P6/mmm", "property": "spin–orbit splittings at the band edges", "method": {"name": "r²SCAN with spin–orbit coupling", "program": "dft", "known_error": "In our tests on 11 semiconductors with no atom heavier than tellurium, r²SCAN's split-off energies were typically 5% under the measured ones (in Carrier and Wei, arXiv:cond-mat/0403409), while its gaps are usually too narrow, and its spin splittings have had only one test against measurement (Sakano et al., arXiv:1205.3005)."}, "notes": ["The bands, and so the gap, were made self-consistent with spin–orbit coupling, with no atom moved.", "The crystal has an inversion, which with time reversal keeps every level twofold, so no band's spins are split.", "Coordinates of k are in the reciprocal axes of the conventional cell.", "The remaining notes are on the crystal's structure and ground state.", "Nearly all the compounds of At and Fr from which the hull is built are copies of like elements' compounds, so a missing competing phase is likelier than usual.", "Spin–orbit coupling, left out unless a result names it, is strong in At. In our r²SCAN tests it raised four astatides' formation energies by 0.2 eV per At atom, lowered KAtF₄'s by as much, and narrowed the astatides' gaps by up to 0.9 eV.", "The gap in r²SCAN+rVV10 is typically 20 to 30% too narrow, by our tests.", "With spin–orbit coupling a gap in r²SCAN+rVV10 is usually too narrow, so it needn't be nearer the real one than the gap without."], "caution": "Some of these results are doubtful; see the notes after them.", "structure": {"cell": {"a": 5.308, "c": 9.965}, "sites": [["Fr", "1a", 0, 0, 0], ["As", "4h", "1/3", "2/3", 0.299], ["O", "6i", 0.5, 0, 0.2016], ["At", "1b", 0, 0, 0.5]], "relaxed_in": "r²SCAN+rVV10", "starting_structure": "a guess, made by putting other elements into another crystal's structure, with its cell estimated from like compounds, by learned potentials and a fit to DFT's volumes"}, "values": {"r²SCAN_gap_without_the_coupling_eV": 2.66, "r²SCAN_gap_with_the_coupling_eV": 2.4, "valence_top_at": "near k = (0.5, 0, 0.01)", "conduction_bottom_at": "Γ", "valence_spin_splitting_meV": 0, "valence_spin_splitting_coefficient_α_eV_Å": 0, "conduction_spin_splitting_meV": 0, "conduction_spin_splitting_coefficient_α_eV_Å": 0}, "ground_state": {"method": "r²SCAN+rVV10", "program": "dft", "energy_above_hull_meV_per_atom": 0, "magnetic_order": "none"}, "notes_on_the_results": {"notes": ["Without the coupling, the valence edge at M has three levels within 1.51 eV. With it, the second pair of levels there lies 1.12 eV lower than the first, and the third 1.96 eV lower. The closest fit to one threefold level has a split-off energy of 1.01 eV. That doesn't count as a value, since levels so far apart may be unrelated, and fit by chance.", "Without the coupling, the conduction edge at Γ has three levels within 273 meV. With it, the second pair of levels there lies 243 meV higher than the first, and the third 298 meV higher. The closest fit to one threefold level has a split-off energy of 82 meV. That doesn't count as a value, since unrelated levels can fit an energy so far under their spread by chance."]}, "run_times": {"this_property": ["r²SCAN single point, 2 runs (12 atoms): 12 s (75 k-points) and 16 s (196 k-points) on 4 vCPUs (Intel Xeon).", "r²SCAN single point with band energies, 2 runs (12 atoms, 75 k-points): 19 s (bands at 9 k-points) and 22 s (bands at 49 k-points) on 4 vCPUs (Intel Xeon).", "r²SCAN+SOC single point with band energies (12 atoms, 75 k-points, with a search for the band edges over many further k-points): 3.7 min on 16 vCPUs (Intel Xeon).", "Together these used 64 vCPU-minutes."]}}